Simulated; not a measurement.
{"formula": "YMn2PaO8", "space_group": "C2", "property": "effective masses", "method": {"name": "r²SCAN+U without spin–orbit coupling or phonons, as the bare bands' conductivity masses, averaged over each edge's carriers at 300 K", "program": "The DFT code and BoltzTraP2 26.3.1"}, "notes": ["A carrier's mass is the harmonic mean over directions.", "The distance to the next band is the least at one k-point, among the states within 0.1 eV of the edge.", "A density-of-states mass is that of one band with both spins which would hold as many carriers.", "The moments are held in their order, which a real crystal may have lost at 300 K. Another order, even of nearly the same energy, can halve or double a heavy mass.", "These masses can depend strongly on the U, and with the same U two codes differed by a quarter in one of our tests. Real carriers in such a crystal may hop as small polarons, which are left out.", "In reality an actinide's 5f bands are much changed by spin–orbit coupling and by correlation, which are left out, so the figures for any edge that is made of them are only a rough guide.", "Coordinates of k are in the reciprocal axes of the conventional cell.", "The remaining notes are on the crystal's structure and ground state.", "Few compounds of Pa have been made, so a missing competing phase is likelier than usual.", "In our tests on oxides, the gap in r²SCAN with a U missed measured ones by 0.5 eV on average, and was about as often too wide as too narrow.", "r²SCAN+U can choose the wrong magnetic order, or give one to a crystal that really has none."], "caution": "Some of these results are doubtful; see the notes after them.", "structure": {"cell": {"a": 6.54, "b": 10.699, "c": 4.849, "beta": 126.61}, "sites": [["Y", "2a", 0, 0, 0], ["Mn", "2a", 0, 0.5551, 0], ["Mn", "2b", 0, 0.7074, 0.5], ["Pa", "2b", 0, 0.2841, 0.5], ["O", "4c", 0.1425, 0.4296, 0.8984], ["O", "4c", 0.155, 0.8327, 0.413], ["O", "4c", 0.2276, 0.5967, 0.4744], ["O", "4c", 0.2318, 0.6705, 0.9787]], "relaxed_in": "r²SCAN+U (U = 1.7 eV on Mn)", "starting_structure": "a calculated one from the Alexandria database"}, "values": {"electron_mass_mₑ": 1.7, "electron_masses_by_direction_mₑ": {"at 13° from the normal to the ab plane": 1.0, "at 13° from a": 1.9, "along b": 4.4}, "electron_density_of_states_mass_mₑ": 1.9, "effective_density_of_conduction_states_at_300_K_per_cm3": 6.4e+19, "conduction_bottom_at": "near k = (0.03, 0.98, 0.33)", "distance_to_the_next_conduction_band_of_its_spin_eV": 0.24, "distance_to_the_conduction_bottom_of_the_other_spin_eV": 1.18, "hole_mass_mₑ": 3.2, "hole_masses_by_direction_mₑ": {"normal to the ab plane": 1.5, "along a": 5.2, "along b": 9.8}, "hole_density_of_states_mass_mₑ": 2.9, "effective_density_of_valence_states_at_300_K_per_cm3": 1.2e+20, "valence_top_at": "Γ", "distance_to_the_next_valence_band_of_its_spin_eV": 0.12, "distance_to_the_valence_top_of_the_other_spin_eV": 0.25}, "ground_state": {"method": "r²SCAN+U", "program": "dft", "energy_above_hull_meV_per_atom": 92, "magnetic_order": "ferromagnetic"}, "notes_on_the_results": {"notes": ["The remaining notes are on the crystal's structure and ground state.", "The crystal's relaxation moved far from the starting structure.", "The crystal's relaxation began in space group I-4 with 12 atoms in the primitive cell, and didn't keep that symmetry.", "The gap depends on the magnetic order: on the k-points of the final runs in r²SCAN+U, an order with opposed spins at +1.6 meV per Mn has a gap about 0.4 eV wider than the given order's."], "on_the_method": {"known_error": "We have no test on magnets or on bands as narrow as its holes', whose masses depend strongly on the functional and the U, and whose real carriers often hop as small polarons."}}, "run_times": {"this_property": ["r²SCAN+U single point with band energies, 6 runs (12 atoms, 384 k-points, spin-polarised): from 44 s (bands at 263 k-points) to 3.0 min (bands at 297 k-points) on 16 vCPUs, summing to 9.7 min.", "BoltzTraP2, band interpolation and Boltzmann transport (12 atoms, 7 bands, 648 irreducible k-points): 11 s on 4 vCPUs (AMD EPYC).", "Together these used 2.6 vCPU-hours."]}}